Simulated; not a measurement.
{"property": "adsorption energy", "adsorbate": "AlMe2Cl", "adsorbate_name": "chlorodimethylaluminium", "adsorbate_formula": "C2H6AlCl", "surface": "bare tetragonal SrTiO₃(001), SrO-ended", "series": ["Adsorption of the methylaluminium chlorides on bare tetragonal SrTiO₃(001), SrO-ended, changing the number of Cl", "Adsorption of compounds of Al on bare tetragonal SrTiO₃(001), SrO-ended, changing the ligands", "Adsorption of AlMe2Cl on bare TiO₂ and SrTiO₃, changing the form and face"], "definition": "The energy of the slab with one adsorbate, less those of the relaxed clean slab and the free adsorbate, so that a negative one means binding. It has no zero-point, thermal or spin–orbit term.", "method": "Plane-wave PAW DFT, with a dipole correction and Gaussian smearing of 0.01 eV, extrapolated to none. r²SCAN+rVV10 relaxed the slabs at a cutoff of 570 eV with a shifted 2×2 mesh. rev-vdW-DF2, RPBE-D3, HSE06-D3 and ωB97M-V are self-consistent single points on those structures, at 510 eV (570 for ωB97M-V). D3 is the dftd3 library's, with zero damping for RPBE and Becke–Johnson damping for HSE06. The free adsorbate is in a box, at Γ, relaxed from a conformer that the learned potential OrbMol chose. The DFT code's cutoffs are the middle of a smooth edge, and its single points have its search for lower electronic states. The slab's runs have no spin, and that with the adsorbate was tested for a magnetic state.", "slab": "The slab was cut from the bulk crystal, with 5 planes, of which the lowest 2 are held. Its back is bare and relaxed. Its cell has 24 Sr, 56 O and 16 Ti, and one adsorbate on one side, which is 0.83 per nm².", "search": "The learned potential PET-MAD with D3 and another learned potential proposed poses from 240 starts and 48 further moves. DFT took a few steps in 10 trials, and went on to relax 3. The search was for the whole molecule, and didn't look for its reactions, whose products may lie much lower. Starts were put in contact, so a barrier may lie between the gas and a structure here.", "known_errors": "Against 25 measured energies of small molecules on bare MgO, TiO₂ and ZnO, r²SCAN+rVV10 passed our check. It missed them by 0.12 eV on average (20% of their mean), always binding too strongly, and changes between like cases by 0.08 eV (23%). The other methods' errors in the energies were 9% in rev-vdW-DF2, 17% in RPBE-D3, 24% in HSE06-D3 and 19% in ωB97M-V. None of those adsorbates had Al or Cl, so this case counts as unchecked. In 76 adsorptions of molecules on silicon and, less often, its oxide and nitride, mostly weak ones, the mean differences from our values corrected to CCSD(T) were 8% (0.05 eV) for r²SCAN+rVV10, 10% for rev-vdW-DF2, 12% for ωB97M-V, 15% for RPBE-D3 and 17% for HSE06-D3. In 70 random cases, two searches that were at least as thorough as this one differed by over 0.05 eV in five (by up to 1.2 eV, or about 50%), and in a sixth only one of them found a minimum with the molecule whole. So a lower structure is missed in a few per cent or more. In 25 cases, 1.3 to 2 times the area moved the energy by 0.02 eV on average (1%), and 0.19 at most. In 27 cases on nine crystalline faces, a slab half as thick again moved it by 0.01 eV on average (1%) and 0.08 at most, but on rutile TiO₂(110) the thickness moved it by up to 0.3 eV (12%).", "notes": ["This slab is the plain cut of the crystal's low-temperature form, and leaves out any reconstruction of the real face.", "The energies count from a single molecule, but its vapour can be largely dimers or larger clusters, from which it would bind less strongly."], "adsorption_energy_eV": {"r²SCAN+rVV10": -3.67, "rev-vdW-DF2": -3.27, "RPBE-D3": -3.33, "HSE06-D3": -3.92, "ωB97M-V": -3.72}, "agreement": "The 5 functionals agree on the sign. They span 0.65 eV, or 18% of r²SCAN+rVV10's value.", "the_same_from_half_of_[AlMe2Cl]2_eV": {"r²SCAN+rVV10": -2.95, "rev-vdW-DF2": -2.63, "RPBE-D3": -2.76, "HSE06-D3": -3.22, "ωB97M-V": -3.03}, "log10_of_the_desorption_rate_per_s": {"about": "Only an estimate, which takes the binding energy for the barrier. Its prefactor of 1e16 per second is assumed, and could be off by two or three powers of ten. Each 0.1 eV of error in the energy is about another, and r²SCAN+rVV10 mostly binds too strongly, so the true rate is probably higher, and may lie outside the range. A reaction may come first.", "150 °C": {"r²SCAN+rVV10": -28, "range_over_the_functionals": [-31, -23]}, "300 °C": {"r²SCAN+rVV10": -16, "range_over_the_functionals": [-18, -13]}}, "in_r²SCAN+rVV10": {"geometry": {"about": "A bond here is a distance within 0.4 Å of the sum of two covalent radii, or 0.3 Å with H.", "binding": "Its Al is bonded to 1 O of the surface; 2 of its C are each bonded to 1 Sr of the surface; its Cl is bonded to 2 Sr of the surface.", "bonds_to_the_surface": {"adsorbate Al (which had bonds to 2 C and 1 Cl) to surface O (which had bonds to 4 Sr and 1 Ti)": {"ang": [1.74], "bond_index_ICOBI": [0.77]}, "adsorbate C (which had bonds to 1 Al and 3 H) to surface Sr (which had bonds to 8 O)": {"ang": [2.96, 2.97], "bond_index_ICOBI": [0.03, 0.03]}, "adsorbate Cl (which had bonds to 1 Al) to surface Sr (which had bonds to 8 O)": {"ang": [3.25, 3.26], "bond_index_ICOBI": [0.07, 0.07]}}, "height_of_its_lowest_Al_over_the_outermost_O_and_Sr_ang": 2.0, "its_most_changed_bonds_free_and_adsorbed_ang": {"Al–Cl": [[2.112, 2.243]], "Al–C": [[1.937, 1.995], [1.937, 1.994]]}, "angles_free_and_adsorbed_deg": {"at its bonded Al": [[116.4, 116.5, 127.1], [108.0, 108.0, 113.1]]}, "largest_move_in_the_slab_but_for_H_ang": {"O": 0.26}, "shortest_distance_to_its_periodic_images_ang": 7.11}, "parts_of_the_energy_eV": {"straining_the_slab": 0.52, "straining_the_adsorbate": 0.81, "joining_the_two_in_those_shapes": -5.0}, "rVV10's_term_within_the_whole_eV": -0.36, "bader_charges_e": {"net_on_the_adsorbate's_atoms": -0.04, "at_its_closest_bonds_before_and_after": {"adsorbate Al (which had bonds to 2 C and 1 Cl)": [2.36, 2.44], "surface O (which had bonds to 4 Sr and 1 Ti)": [-1.39, -1.61], "adsorbate C (which had bonds to 1 Al and 3 H)": [-0.77, -0.73], "adsorbate Cl (which had bonds to 1 Al)": [-0.85, -0.87]}}, "dipole_of_the_free_adsorbate_debye": 2.09, "shift_of_the_vacuum_level_on_adsorption_eV": 1.06, "other_relaxed_structures": [{"binding": "Its Al is bonded to 1 O of the surface; its Cl is bonded to 1 Sr of the surface; 2 of its C are each bonded to 1 Sr of the surface.", "closest_bonds": ["adsorbate Al (which had bonds to 2 C and 1 Cl) to surface O (which had bonds to 4 Sr and 1 Ti), 1.75 Å", "adsorbate Cl (which had bonds to 1 Al) to surface Sr (which had bonds to 8 O), 2.95 Å"], "energy_from_the_same_zero_eV": -3.56}], "structure": {"about": "In Å, from the slab's nearest atom, with z along the outward normal.", "cell_ang": [[11.005, 0.0, 0.0], [0.0, 11.005, 0.0], [0.0, 0.0, 29.0]], "adsorbate": ["Al 0.07 0.07 1.74", "C 1.83 -0.51 2.47", "H 2.22 -1.45 2.08", "H 1.69 -0.68 3.55", "H 2.62 0.25 2.42", "C -0.54 1.83 2.47", "H 0.22 2.63 2.42", "H -0.72 1.70 3.54", "H -1.48 2.23 2.06", "Cl -1.46 -1.47 2.30"], "nearest_atoms_of_the_slab": ["O 0.00 0.00 0.00", "O -2.96 2.66 -0.19", "O 2.63 -2.94 -0.19", "Sr 2.68 -0.12 -0.34", "Sr -0.12 2.68 -0.34", "Sr -2.93 -0.15 -0.29", "Sr -0.13 -2.93 -0.29", "O -3.01 -2.99 -0.22", "O 2.63 2.64 -0.20", "O -0.12 5.40 -0.19", "O 5.39 -0.11 -0.19"]}}, "orbital_levels_from_the_vacuum_eV": {"about": "A thin slab's edges differ from a thick crystal's, and may be those of either face. An empty level within 1.2 eV of the vacuum is left out.", "r²SCAN+rVV10": {"clean_slab_over_the_whole_zone": {"highest_filled": -4.12, "lowest_empty": -1.72}, "free_adsorbate": {"highest_filled": -6.88}, "clean_slab_on_the_mesh": {"highest_filled": -4.13, "lowest_empty": -1.39}, "with_the_adsorbate_on_the_mesh": {"highest_filled": -5.17, "lowest_empty": -2.44, "shares_of_those_on_the_adsorbate": [0.0, 0.0]}}, "HSE06": {"clean_slab_over_the_whole_zone": {"highest_filled": -4.76, "lowest_empty": -1.23}, "free_adsorbate": {"highest_filled": -7.51}, "with_the_adsorbate_on_the_mesh": {"highest_filled": -5.84, "lowest_empty": -1.96, "shares_of_those_on_the_adsorbate": [0.0, 0.0]}}}, "runs_below": "They are those on the slab with its adsorbate, and any that ran out of memory. The references' had like inputs, and are left out with their warnings. The first steps were stopped after six on purpose, which the DFT code can call a failure.", "run_times": ["relaxations with a learned potential, and not DFT (106 atoms): 32 s on one shared H100.", "search for poses with the learned potential PET-MAD-S 1.6.0 and D3 (106 atoms): 916 s on 16 vCPUs (Intel Xeon).", "r²SCAN+rVV10 first steps from several poses in the DFT code, 3 runs (106 atoms): 352 to 661 s each on 8 vCPUs (AMD EPYC).", "r²SCAN+rVV10 relaxation, 2 runs (106 atoms): 208 to 416 s each on 8 vCPUs (AMD EPYC).", "r²SCAN+rVV10 single point, 2 runs (106 atoms): 301 to 616 s each on 16 vCPUs (AMD EPYC, Intel Xeon).", "rev-vdW-DF2 and RPBE single points (106 atoms): 119 s on 8 vCPUs (AMD EPYC).", "HSE06 single point (106 atoms): 38 s on one H200.", "ωB97M-V single point (106 atoms): 68 s on one H200.", "run in the DFT code that needed more memory: 62 s on 8 vCPUs (AMD EPYC)."]}